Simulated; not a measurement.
{"formula": "TlAuPuSe3", "space_group": "Cmcm", "property": "refractive index and optical absorption", "method": {"name": "r²SCAN+rVV10 by independent particles, moved to HSE06's gap, without excitons, local fields, phonons or spin–orbit coupling", "program": "dft", "known_error": "In our test on PbTe, whose gap spin–orbit coupling nearly closes, this method falsely made it a solar cell of 28% efficiency."}, "notes": ["In a magnet one shift for all transitions is crude, and those within an ion's own shell, which colour many such crystals, are missing. With Tl and Pu, spin–orbit coupling could lower the edge by anything from almost nothing to about 1.2 eV, and no value from this spectrum is corrected for that. If p, d or f levels of Tl, Au and Pu form a band edge, spin–orbit coupling mixes them, which can brighten a weak or forbidden transition, though not one that parity forbids, and can shrink the spread between polarisations. r²SCAN+rVV10 misplaces the f levels of Pu, so the transitions from or to them are unreliable.", "Spin–orbit coupling, which is left out, splits a partly filled f shell, and may change the gap and this spectrum markedly.", "The onsets share the error of HSE06's gap. We have no test on such magnets, and in our tests on four magnetic dioxides of actinides HSE06 missed the measured gap by 0.3 eV on average.", "Coordinates of k are in the reciprocal axes of the conventional cell.", "The remaining notes are on the crystal's structure and ground state.", "A partly filled 5f shell has several states in r²SCAN, and a calculation can end in one that is up to 0.1 eV per atom above the lowest, with another gap and another ranking of the magnetic orders.", "r²SCAN puts the filled 5f levels of plutonium too high and the empty ones too low, so the real gap may be much wider than r²SCAN's.", "With spin–orbit coupling a gap in r²SCAN+rVV10 is usually too narrow, so it needn't be nearer the real one than the gap without.", "r²SCAN+rVV10 can choose the wrong magnetic order, or give one to a crystal that really has none."], "caution": "Some of these results are doubtful; see the notes after them.", "values": {"refractive_index_at_long_wavelengths": 3.66, "electronic_permittivity": 13.4, "refractive_index_at_589_nm": 2.82, "refractive_index_at_589_nm_by_polarisation": {"along a": 2.99, "along b": 3.12, "along c": 2.29}, "birefringence_at_long_wavelengths": 0.591, "birefringence_at_589_nm": 0.828, "abbe_number": null, "onset_of_direct_absorption_at_1_per_μm_eV": 0.8, "onset_above_band_gap_eV": 0.59, "onset_of_direct_absorption_at_10_per_μm_eV": 0.98, "direct_absorption_at_589_nm_per_μm": 14, "efficiency_of_an_ideal_solar_cell_0.5_μm_thick_by_direct_absorption_percent": 1.2}, "structure": {"cell": {"a": 4.179, "b": 14.027, "c": 10.749}, "sites": [["Tl", "4c", 0, 0.2502, 0.25], ["Au", "4c", 0, 0.5587, 0.25], ["Pu", "4a", 0, 0, 0], ["Se", "4c", 0, 0.9337, 0.25], ["Se", "8f", 0, 0.3651, 0.5363]], "relaxed_in": "r²SCAN+rVV10", "starting_structure": "a calculated one from the Alexandria database"}, "ground_state": {"method": "r²SCAN+rVV10", "program": "dft", "energy_above_hull_meV_per_atom": 16, "magnetic_order": "ferromagnetic", "kind_of_order_is_decided_in_this_method": false}, "notes_on_the_results": {"notes": ["Spin–orbit coupling takes much of r²SCAN+rVV10's gap, so this spectrum, which lacks it, may be far from the real one.", "Every transition is moved up by 0.25 eV, which makes the least direct gap 0.67 eV, as in HSE06. The band gap in HSE06 is 0.21 eV, and without a phonon or the flip of a spin nothing is absorbed between the two.", "The transition across r²SCAN+rVV10's least direct gap, at a point near k = (0.19, 1, 0), is forbidden or nearly so: its Kane energy 2|p|²/m is under 0.01 eV. The first transition at that point whose mean Kane energy is 1 eV or more lies 1.96 eV higher.", "Some polarisation reaches 1 per μm at 0.78 eV, and at 0.90 eV all of them do, a spread of 0.13 eV. By axis, it is first reached at 0.78 eV along a, 0.90 eV along b and 0.82 eV along c.", "Up to 8 eV, the mean ε₂, smoothed by 0.1 eV, has peaks of 10 at 1.4 eV and 12 at 4.0 eV.", "Light of 589 nm lies above the direct gap, so the index there is the real part of a complex one, which we haven't tested and which can change fast with the wavelength. The mean index rises by 0.5739 from 656 to 486 nm, for an Abbe number of 3.2, which doesn't count, since the crystal absorbs at or near those wavelengths.", "Sunlight (AM1.5G) offers 69.0 mA/cm² above the band gap of 0.21 eV, of which a film 500 nm thick on a mirror, with no reflection at its front, absorbs 55.6 by direct transitions. With only the radiative loss of a perfect absorber with that gap, a film's efficiency would be 1.2%.", "The remaining notes are on the crystal's structure and ground state.", "The ground state's moments on plutonium are the spins alone, without the orbital moments that spin–orbit coupling brings. The real moments on plutonium, and their order, may be quite different, or they may vanish.", "The magnetic order is undecided, since the states that were compared may fill their orbitals differently."]}, "run_times": {"this_property": ["HSE06 single point with band energies, 5 runs (12 atoms, 24 k-points, spin-polarised): from 11 min (bands at 6 k-points) to 19 min (bands at 10 k-points) on 16 vCPUs (Intel Xeon), summing to 69 min.", "PBEsol+U single point, 2 runs (12 atoms, 10 k-points, spin-polarised): 22 to 37 s each on 4 vCPUs (Intel Xeon).", "PBEsol+U search for the lowest filling of the orbitals (12 atoms, 10 k-points, spin-polarised, light settings): 5.2 min on 4 vCPUs (Intel Xeon).", "r²SCAN+rVV10 single point with independent-particle optics, 2 runs (12 atoms, 144 k-points, spin-polarised): 84 s (1 k-point for the optics, 40 empty bands) and 8.7 min (81 empty bands, k·p interpolation between the k-points) on 16 vCPUs (Intel Xeon).", "Together these used 22 vCPU-hours."]}}